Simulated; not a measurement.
{"formula": "TiNbMoPd", "space_group": "P4mm", "property": "orbital make-up of the electronic states", "method": {"name": "r²SCAN, with Löwdin's projections of the states", "program": "our DFT code", "known_error": "In our tests on 61 crystals, our DFT code and VASP agreed within 0.05 eV on a centre and 1 point on a share nine times in ten, but another choice of orbitals often changes a share by 10 to 60% of itself, and typically moves a centre by 0.1 eV, or by 0.3 for an early metal's d and 0.7 for a metal's p."}, "notes": ["Our DFT code projects the states on free atoms' orbitals, made orthogonal by Löwdin's method, and our own script averages over energy, so counts and shares are approximate.", "A shell's centre is the mean energy of the middle 80% of its filled states, over all its element's atoms, and its marks are the means around their 10% and 90% points. Its count includes its share of the bonds, so a formally empty shell has one too.", "Energies are from the Fermi level, and states are counted down to −12 eV, or −17 for Ti 3d, Nb 4d and Mo 4d. A shell may have gaps between its marks, so its centre is a mean and needn't be a level. Weight in a distant band can pull a mark far out, and the centre too.", "Densities of states are of both spins, and are converged to about 5%, except beside narrow peaks and in dips. Those at the Fermi level are averaged over about 0.1 eV, so beside a steep edge they take in its tail.", "The rest of the states lies in shells that aren't named, such as most elements' outer s, or in no orbital, as between the atoms. Most metals' empty p shells aren't projected on, so their neighbours' counts and shares take in part of that weight."], "structure": {"cell": {"a": 3.22, "c": 6.235}, "sites": [["Ti", "1a", 0, 0, 0], ["Nb", "1a", 0, 0, 0.477], ["Mo", "1b", 0.5, 0.5, 0.2383], ["Pd", "1b", 0.5, 0.5, 0.7481]], "relaxed_in": "r²SCAN", "starting_structure": "a calculated one from the Alexandria database"}, "values": {"filled_shells": {"Ti 3d": {"electrons_per_atom": 2.8, "centre_eV": -1.98, "lower_mark_eV": -4.3, "upper_mark_eV": -0.4}, "Nb 4d": {"electrons_per_atom": 4.1, "centre_eV": -2.53, "lower_mark_eV": -4.7, "upper_mark_eV": -0.6}, "Mo 4d": {"electrons_per_atom": 5.4, "centre_eV": -2.17, "lower_mark_eV": -4.0, "upper_mark_eV": -0.8}, "Pd 4d": {"electrons_per_atom": 9.2, "centre_eV": -3.98, "lower_mark_eV": -4.9, "upper_mark_eV": -2.1}}, "states_at_the_fermi_level_per_eV_per_atom": 0.77, "mean_states_per_eV_per_atom_in_ranges_from_the_fermi_level": {"−1.5 to 0 eV": 0.86, "−0.3 to 0 eV": 0.62, "0 to 0.3 eV": 0.95, "0 to 1.5 eV": 0.93}, "shares_at_the_fermi_level_percent": {"Nb 4d": 32, "Ti 3d": 30, "Mo 4d": 11, "Pd 4d": 10, "the rest": 17}, "states_at_the_fermi_level_per_eV_per_atom_of_its_element": {"Ti 3d": 0.94, "Nb 4d": 1.0, "Mo 4d": 0.33, "Pd 4d": 0.31}}, "ground_state": {"method": "r²SCAN", "program": "our DFT code", "energy_above_hull_meV_per_atom": 54, "magnetic_order": "none"}, "notes_on_the_results": {"notes": ["Within 1.5 eV of the Fermi level the density of states, per eV and atom and averaged over about 0.1 eV, is highest (1.39) at −1.35 eV. It stays above half of that from −2.58 to −0.73 eV, which reaches beyond those 1.5 eV. Within 1.5 eV of the Fermi level it is lowest (0.54) at −0.25 eV."]}, "run_times": {"this_property": ["Our DFT code, r²SCAN single point with density of states (4 atoms, 726 k-points, 4,400-point k-mesh for the density of states): 38 s on 4 vCPUs (AMD EPYC)."]}}